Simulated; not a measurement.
{"formula": "GeS2", "space_group": "P2_1/c", "property": "the gap and the moments in a hybrid functional", "method": {"name": "a hybrid functional, starting from the crystal as relaxed in r²SCAN+rVV10", "program": "dft", "settings": {"hybrid": "B3LYP"}, "run_in": "B3LYP", "as_run": ["The DFT code calculated the crystal as relaxed in r²SCAN+rVV10, with no atom moved, in B3LYP, which has 20% exact exchange at every range, with parameters fitted to molecules."], "in_general": "Bands and any moments are made self-consistent in the hybrid from the ground state's magnetic order, with atoms held and without spin–orbit coupling. The less a crystal screens, the more exact exchange it needs. In our tests against 125 nonmagnetic solids' measured gaps, HSE06 was mostly nearer where PBE0 gave under 5 eV, which averaged 0.5 too wide. PBE0 was nearer above. Beyond 6.5 eV both fell short. The DFT code gives the levels and the moments, and our own scripts find the band edges among them."}, "notes": ["The DFT code calculated the crystal as relaxed in r²SCAN+rVV10, with no atom moved, in B3LYP, which has 20% exact exchange at every range, with parameters fitted to molecules."], "structure": {"cell": {"a": 6.719, "b": 16.122, "c": 11.445, "beta": 90.79}, "sites": [["Ge", "4e", 0.1576, 0.1527, 0.279], ["Ge", "4e", 0.1734, 0.6925, 0.7761], ["Ge", "4e", 0.329, 0.1516, 0.7208], ["Ge", "4e", 0.3399, 0.5026, 0.7045], ["S", "4e", 0.0731, 0.1691, 0.5998], ["S", "4e", 0.1686, 0.6772, 0.2133], ["S", "4e", 0.1763, 0.6091, 0.622], ["S", "4e", 0.2213, 0.0364, 0.3779], ["S", "4e", 0.2727, 0.1129, 0.1053], ["S", "4e", 0.3293, 0.2442, 0.8633], ["S", "4e", 0.3332, 0.0257, 0.8006], ["S", "4e", 0.4202, 0.6677, 0.9019]], "relaxed_in": "r²SCAN+rVV10", "starting_structure": "a measured one from the Crystallography Open Database"}, "values": {"band_gap_by_B3LYP_in_eV": 3.79}, "notes_on_the_results": {"notes": ["Band gap (B3LYP): 3.79 eV, direct, at Γ. r²SCAN+rVV10's own gap is 2.72 eV, and direct."]}, "run_times": {"this_calculation": ["B3LYP single point with band energies (48 atoms, 4 k-points, bands at 8 k-points): 78 s on 32 vCPUs (AMD EPYC)."]}}